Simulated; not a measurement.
{"series": "Loss of OH from MCl2(OH)2 as a radical, in the gas", "what_changes": "the central atom, M", "about": "These values are gathered from the members' own records, and the series may have further members that aren't given here. A pair of members is compared in the methods that have both. The methods disagree on it if two put it in opposite orders, each by more than any stated margin, and it's otherwise too close to tell if one is within that margin. Signs are counted likewise. A percentage is null where the mean size is within the margin. Agreement between methods doesn't show that they're right.", "quantities": [{"quantity": "the reaction's enthalpy at 298 K, in kJ/mol", "methods_and_checks": [{"for": ["TiCl2(OH)2", "ZrCl2(OH)2", "HfCl2(OH)2"], "about": "Single points, in Gaussian bases, on PBE0-D3(BJ) structures, with shared vibrational and spin–orbit terms. CCSD(T) is in a triple-zeta basis, with MP2's correction to quadruple zeta. A member may never have been made. The check that follows covers only the members that are marked as within it. On 30 measured transition metals' bond enthalpies (nearly all to F, Cl or methyl, and none of them to Zr or Hf), ωB97M-V is off by a mean of 18 kJ/mol (4.8%), and passes the marks that were set beforehand."}, {"for": ["SiCl2(OH)2", "GeCl2(OH)2", "SnCl2(OH)2"], "about": "Single points, in Gaussian bases, on PBE0-D3(BJ) structures, with shared vibrational and spin–orbit terms. CCSD(T) is in a triple-zeta basis, with MP2's correction to quadruple zeta. A member may never have been made. The check that follows covers only the members that are marked as within it. On 36 measured main-group bond enthalpies (nearly all to H, halogens or alkyls, and none of them to Ga or In), ωB97M-V is off by a mean of 10 kJ/mol (3.1%), and passes the marks that were set beforehand."}], "members": [{"member": "TiCl2(OH)2", "ωB97M-V": 409.8, "PBE0-D3(BJ)": 415.6, "r²SCAN-D4": 447.1, "ωB97M(2)": 429.7, "CCSD(T)": 430.4}, {"member": "ZrCl2(OH)2", "ωB97M-V": 523.2, "PBE0-D3(BJ)": 510.7, "r²SCAN-D4": 514.3, "ωB97M(2)": 524.3, "CCSD(T)": 522.9}, {"member": "HfCl2(OH)2", "ωB97M-V": 549.9, "PBE0-D3(BJ)": 534.5, "r²SCAN-D4": 538.3, "ωB97M(2)": 550.4, "CCSD(T)": 556.7}, {"member": "SiCl2(OH)2", "ωB97M-V": 554.7, "PBE0-D3(BJ)": 528.1, "r²SCAN-D4": 527.6, "ωB97M(2)": 555.0, "CCSD(T)": 554.3}, {"member": "GeCl2(OH)2", "ωB97M-V": 411.4, "PBE0-D3(BJ)": 400.3, "r²SCAN-D4": 397.5, "ωB97M(2)": 424.3, "CCSD(T)": 425.6}, {"member": "SnCl2(OH)2", "ωB97M-V": 357.7, "PBE0-D3(BJ)": 343.7, "r²SCAN-D4": 342.2, "ωB97M(2)": 367.3, "CCSD(T)": 364.8}], "agreement": {"margin": 4.0, "all methods": {"on_each_member's_sign": {"agree": 6, "disagree": 0}, "on_each_pair's_order": {"agree": 13, "disagree": 1, "too_close_to_tell": 1}}, "PBE0-D3(BJ) against ωB97M-V": {"on_each_member's_sign": {"agree": 6, "disagree": 0}, "on_each_pair's_order": {"agree": 13, "disagree": 1, "too_close_to_tell": 1}, "mean_difference": -12.3, "mean_absolute_difference_as_percent_of_the_mean_size": 3.0, "mean_absolute_difference_in_changes_between_members_as_percent_of_their_mean_size": 11.6}, "r²SCAN-D4 against ωB97M-V": {"on_each_member's_sign": {"agree": 6, "disagree": 0}, "on_each_pair's_order": {"agree": 13, "disagree": 1, "too_close_to_tell": 1}, "mean_difference": -6.62, "mean_absolute_difference_as_percent_of_the_mean_size": 4.1, "mean_absolute_difference_in_changes_between_members_as_percent_of_their_mean_size": 22.7}, "ωB97M(2) against ωB97M-V": {"on_each_member's_sign": {"agree": 6, "disagree": 0}, "on_each_pair's_order": {"agree": 14, "disagree": 0, "too_close_to_tell": 1}, "mean_difference": 7.38, "mean_absolute_difference_as_percent_of_the_mean_size": 1.6, "mean_absolute_difference_in_changes_between_members_as_percent_of_their_mean_size": 9.5}, "CCSD(T) against ωB97M-V": {"on_each_member's_sign": {"agree": 6, "disagree": 0}, "on_each_pair's_order": {"agree": 13, "disagree": 0, "too_close_to_tell": 2}, "mean_difference": 8.0, "mean_absolute_difference_as_percent_of_the_mean_size": 1.8, "mean_absolute_difference_in_changes_between_members_as_percent_of_their_mean_size": 9.8}}}, {"quantity": "the length of the bond that breaks, in Å", "methods_and_checks": ["Relaxed in PBE0-D3(BJ), in the DFT code. On 33 measured gas-phase bond lengths, PBE0-D3(BJ) is off by a mean of 0.009 Å (0.5%), and passes the marks that were set beforehand."], "members": [{"member": "TiCl2(OH)2", "PBE0-D3(BJ)": 1.769}, {"member": "ZrCl2(OH)2", "PBE0-D3(BJ)": 1.891}, {"member": "HfCl2(OH)2", "PBE0-D3(BJ)": 1.886}, {"member": "SiCl2(OH)2", "PBE0-D3(BJ)": 1.614}, {"member": "GeCl2(OH)2", "PBE0-D3(BJ)": 1.737}, {"member": "SnCl2(OH)2", "PBE0-D3(BJ)": 1.933}]}]}